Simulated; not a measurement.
{"formula": "NaCuNi2F8", "space_group": "Cmmm", "property": "relaxed structure and formation energy", "method": {"name": "r²SCAN+U (U = 2.4 eV on Ni)", "program": "dft", "known_error": "On oxides and halides with a U in our tests, it missed measured formation enthalpies by 0.03 eV per atom and volumes by 1% on average. Its competing phases and elements may have used any of our builds. Put on one zero, their energies agreed within 0.13 meV per atom in nine of ten, but about one magnetic run in fifty ended in another state."}, "notes": ["A learned potential took the relaxation's first steps, and DFT finished it. No distortion of lower symmetry was looked for, except any that an order of spins or orbitals brings, so the crystal may be unstable against one.", "The hull is built from a list of measured and predicted phases of these elements, in the same method. Most of those were relaxed by a learned potential and then loosely by DFT, which in a few left the potential's cell as it was.", "The energies of the metals with a U, and of O₂, F₂ and Cl₂, each have a shift that is fitted to measured formation enthalpies.", "In our tests on fluorides of Cr and Co, the method favoured the metal's higher valence by about 0.2 eV per metal atom, which bears on the energy above the hull.", "A label such as F1 counts that element's sites, in the structure's order.", "The formation energy is relative to bcc Na, fcc Cu, Ni's fitted energy and F₂'s fitted energy.", "Our list of phases has no other structure of this formula, so none was compared.", "Its gap is called direct or indirect in the zone of the magnetic cell, which is twice as large as the crystal's primitive cell and folds its bands.", "r²SCAN+U can choose the wrong magnetic order, or give one to a crystal that really has none."], "caution": "Some of these results are doubtful; see the notes after them.", "structure": {"cell": {"a": 6.565, "b": 6.679, "c": 6.217}, "sites": [["Na", "2a", 0, 0, 0], ["Cu", "2d", 0, 0, 0.5], ["Ni", "4l", 0, 0.5, 0.2512], ["F", "4i", 0, 0.319, 0], ["F", "4j", 0, 0.2939, 0.5], ["F", "8o", 0.2014, 0, 0.2828]], "relaxed_in": "r²SCAN+U (U = 2.4 eV on Ni)", "before_relaxation": {"source": "a calculated one from the Alexandria database", "space_group": "P2/m", "cell": {"a": 4.733, "b": 6.344, "c": 4.777, "beta": 90.63}, "sites": [["Na", "1a", 0, 0, 0], ["Cu", "1b", 0, 0.5, 0], ["Ni", "2l", 0.5, 0.2486, 0.5], ["F", "2m", 0.3124, 0, 0.6753], ["F", "2n", 0.2888, 0.5, 0.696], ["F", "4o", 0.2054, 0.2814, 0.1904]]}}, "values": {"formation_energy_eV_per_atom": -2.224, "energy_above_hull_meV_per_atom": 20, "band_gap_eV": 0.8, "gap_is_direct": false, "least_direct_gap_eV": 0.81, "density_g_per_cm3": 4.34, "volume_Å3_per_atom": 11.36, "magnetic_order": "antiferromagnetic", "kind_of_order_is_decided_in_this_method": true, "net_moment_μB_per_formula_unit": 0.0, "dimensions_of_bonding": 3, "is_polar": false, "nearest_neighbours_Å": {"Cu–F": 1.89, "Ni–F": 1.97, "Na–F": 2.13}, "neighbours": {"Na": "6 F (2 at 2.13 and 4 at 2.20 Å) [NaF₆ octahedron, angles 74 to 106°]", "Cu": "6 F (4 at 1.89 and 2 at 1.96 Å) [CuF₆ octahedron]", "Ni": "6 F (2 at 1.97, 2 at 1.98 and 2 at 2.07 Å) [NiF₆ octahedron, angles 75 to 101°]", "F1": "2 Ni at 1.98 Å and 1 Na at 2.13 Å", "F2": "1 Cu at 1.96 Å and 2 Ni at 2.07 Å", "F3": "1 Cu at 1.89 Å, 1 Ni at 1.97 Å and 1 Na at 2.20 Å"}, "shortest_distances_of_other_pairs_Å": {"Ni–Ni": 3.09, "Na–Cu": 3.11, "Cu–Ni": 3.63, "Na–Ni": 3.63}, "lowest_mixture_of_other_formulas": [{"formula": "NaCuNiF6", "space_group": "P-31c", "share_of_atoms": 0.75, "formation_energy_eV_per_atom": -2.224, "structure_is_from": "Alexandria"}, {"formula": "NiF2", "space_group": "P4_2/mnm", "share_of_atoms": 0.25, "formation_energy_eV_per_atom": -2.309, "structure_is_from": "the Materials Project"}], "energy_above_that_mixture_meV_per_atom": 20}, "notes_on_the_results": {"notes": ["The crystal's relaxation began in space group P2/m with 12 atoms in the primitive cell, and ended within 0.03 Å of the higher symmetry of space group Cmmm.", "Through its 6 F, Na shares edges with 2 Cu, and corners with 8 Ni. Through its 6 F, Cu shares edges with 2 Na, and corners with 8 Ni. Through its 6 F, Ni shares edges with 2 Ni, and corners with 4 Na and 4 Cu.", "Occupations of the d shells' natural orbitals, out of 1 for each spin, with U = 2.4 eV on Ni: Ni, majority 1.00 × 3, 0.99, 0.96 and minority 1.00 × 3, 0.11 × 2.", "The crystal has moments on Cu, which has no U, and in our tests on such compounds the gap in r²SCAN+U was typically a third of HSE06's."]}, "run_times": {"relaxation_and_ground_state": ["The learned potential PET-OMat, first guess at the structure, which DFT may not use (12 atoms): 13 s on 4 vCPUs (AMD EPYC).", "r²SCAN+U single point, 9 runs (12 atoms): from 7 s (144 k-points, light settings) to 15 s (144 k-points, spin-polarised, light settings) on 4 vCPUs (AMD EPYC), summing to 1.7 min.", "r²SCAN+U single point, 17 runs (spin-polarised): from 6 s to 20 s (both of those: 24 atoms, 72 k-points, light settings) on 16 vCPUs, summing to 3.0 min.", "r²SCAN+U search for the lowest filling of the orbitals (12 atoms, 3×3×3 k-mesh, spin-polarised, light settings): 17 s on 4 vCPUs (AMD EPYC).", "r²SCAN+U relaxation, 5 runs (spin-polarised): from 11 s (12 atoms, 256 k-points, 2 steps) to 38 s (24 atoms, 72 k-points, 7 steps) on 16 vCPUs, summing to 99 s.", "r²SCAN+U single point with band energies, 2 runs (24 atoms, 128 k-points, spin-polarised): 18 s (bands at 98 k-points) and 35 s (bands at 34 k-points) on 16 vCPUs.", "Together these used 98 vCPU-minutes."]}}